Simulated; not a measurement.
{"formula": "BiIrSe", "space_group": "P2_13", "property": "Seebeck coefficient against doping and temperature", "of": {"carriers": "electrons"}, "method": {"name": "Boltzmann equation at a constant relaxation time, on HSE06's bands with spin–orbit coupling, as our own script fitted them to its levels and r²SCAN's", "program": "The DFT code and BoltzTraP2 26.3.1", "known_error": "In our tests on 16 doped crystals with gaps under 1 eV in r²SCAN, it missed 66 measured coefficients by 20 μV/K in the median, and nine in ten by under 70."}, "notes": ["BoltzTraP2 interpolated the bands from 272 k-points that symmetry leaves distinct, and misses further points near the edges by about 3 meV.", "Each mass is that of one parabolic band with as many electrons and the same conductivity or Seebeck coefficient. Those are of the electrons alone, and count the undoped crystal's own among them.", "While one sign of carrier conducts, the coefficient depends on how the relaxation time changes with energy, and not on its length. The second set of values has scattering in proportion to the density of states, which in doped crystals missed measurements by more, nearly always falling short, and sometimes had the wrong sign.", "Doping only moves the Fermi level in the static crystal's bands, which is crude at 10²¹ per cm³. Phonon drag and polarons are left out, and whether the crystal can be so doped or so heated isn't calculated.", "The remaining notes are on the crystal's structure and ground state.", "Without spin–orbit coupling, the gap in r²SCAN of a compound of Pb, Bi or Po can be far wider than the real one, as it is in PbTe and Bi₂Te₃.", "With spin–orbit coupling a gap in r²SCAN is usually too narrow, so it needn't be nearer the real one than the gap without."], "caution": "Some of these results are doubtful; see the notes after them.", "values": {"net_doping_per_cm3": [1e+18, 1e+19, 1e+20, 1e+21], "seebeck_coefficient_microvolt_per_K": {"300 K": [-504, -309, -142, -68], "600 K": [-634, -438, -253, -122], "900 K": [-498, -516, -327, -163]}, "seebeck_coefficient_with_scattering_by_density_of_states_microvolt_per_K": {"300 K": [-440, -244, -78, 0], "600 K": [-533, -336, -148, -23], "900 K": [-393, -402, -213, -64]}, "conductivity_over_relaxation_time_1e18_per_ohm_m_s": {"300 K": [0.055, 0.55, 5.6, 36], "600 K": [0.047, 0.47, 4.5, 34], "900 K": [0.049, 0.38, 3.7, 31]}, "undoped_seebeck_coefficient_microvolt_per_K": {"600 K": 170, "900 K": 112}, "undoped_seebeck_coefficient_with_scattering_by_density_of_states_microvolt_per_K": {"600 K": 121, "900 K": 151}, "undoped_conductivity_over_relaxation_time_1e18_per_ohm_m_s": {"600 K": 0.00071, "900 K": 0.034}, "undoped_carriers_of_each_sign_per_cm3": {"600 K": 6200000000000000.0, "900 K": 3.7e+17}, "fermi_level_above_the_conduction_band_bottom_eV": {"300 K": [-0.09, -0.02, 0.06, 0.21], "600 K": [-0.24, -0.12, 0.01, 0.19], "900 K": [-0.42, -0.25, -0.07, 0.15]}, "conductivity_mass_in_electron_masses": {"300 K": [0.51, 0.51, 0.5, 0.77], "600 K": [0.59, 0.6, 0.62, 0.83], "900 K": [0.74, 0.74, 0.76, 0.91]}, "seebeck_mass_in_electron_masses": {"300 K": [1.1, 1.1, 1.2, 2.3], "600 K": [1.5, 1.5, 1.6, 2.3], "900 K": [1.9, 1.9, 2.0, 2.3]}, "highest_power_factor_over_relaxation_time_1e10_W_per_m_K2_s": {"300 K": 17, "600 K": 50, "900 K": 82}, "doping_at_that_power_factor_per_cm3": {"300 K": 1e+21, "600 K": 1e+21, "900 K": 1e+21}, "seebeck_coefficient_at_that_power_factor_microvolt_per_K": {"300 K": -68, "600 K": -122, "900 K": -163}, "with_a_coefficient_of_at_least_100_microvolt_per_K": {"highest_power_factor_over_relaxation_time_1e10_W_per_m_K2_s": {"300 K": 13}, "doping_at_that_power_factor_per_cm3": {"300 K": 2e+20}, "seebeck_coefficient_at_that_power_factor_microvolt_per_K": {"300 K": -101}}, "gap_of_these_bands_eV": 1.0}, "structure": {"cell": {"a": 6.345}, "sites": [["Bi", "4a", 0.3703, 0.3703, 0.3703], ["Ir", "4a", 0.0132, 0.0132, 0.0132], ["Se", "4a", 0.6208, 0.6208, 0.6208]], "relaxed_in": "r²SCAN", "starting_structure": "a calculated one from the Materials Project"}, "ground_state": {"method": "r²SCAN", "program": "dft", "energy_above_hull_meV_per_atom": 0, "magnetic_order": "none"}, "notes_on_the_results": {"notes": ["The bands are r²SCAN's, corrected by a fit to HSE06's own levels at 34 k-points. Near the edges the fit misses a point that is left out of it by about 5 meV, on average.", "The bands have a gap of 1.00 eV, against a gap of 0.64 eV in r²SCAN with spin–orbit coupling.", "Within 0.3 eV of their bottom, the conduction bands have minima at a point near k = (0.47, 0.47, 0.47) (one valley), at a point near k = (0.12, 0, 0) (one valley, with one spin, 0.16 eV higher), at R (one valley, 0.18 eV higher), at a point near k = (0.1, 0.08, 0) (one valley, with one spin, 0.19 eV higher) and further off at other points. Here k is in the reciprocal axes of the conventional cell. Valleys with a barrier of under 15 meV between them count as one. Where the coupling parts the spins, a valley that is named for a point may lie beside it.", "The undoped crystal's own electrons and holes change the coefficient by 10 μV/K or more up to 10¹⁸ per cm³ at 900 K, and the second set's often at heavier doping and lower temperature too. Those values hang on the gap, and on giving electrons and holes the same relaxation time.", "The undoped values hang on the gap, and the coefficient above all on the assumption that electrons and holes have the same relaxation time. At 600 K they hold only for a perfect crystal, since a real one's defects can outnumber so few carriers. At 300 K the gap is too wide for the sums to give them.", "The highest power factor is sought among the dopings of 10¹⁷ to 10²¹ per cm³ that give the coefficient the carriers' own sign, and leave the Fermi level within 0.5 eV of the gap. At 300, 600 and 900 K it is still rising at one of those limits. At 300 K its coefficient is under 100 μV/K in size, so the carriers' own conduction of heat would leave a poor thermoelectric."]}, "run_times": {"this_property": ["r²SCAN+SOC single point with band energies, 9 runs (12 atoms, 5×5×5 k-mesh): from 17 s (bands at 4 k-points) to 71 s (bands at 71 k-points) on 16 vCPUs (AMD EPYC), summing to 5.9 min.", "Gaussian-process model of a hybrid's correction to the bands, 3 runs: 2 s each on 4 vCPUs (AMD EPYC), summing to 6 s.", "HSE06+SOC single point with band energies, 5 runs (12 atoms, 3×3×3 k-mesh, bands at 6 k-points, light settings): 2.0 to 2.5 min each on 32 vCPUs (AMD EPYC), summing to 11 min.", "BoltzTraP2, band interpolation and Boltzmann transport (12 atoms, 18 bands, 272 irreducible k-points): 13 s on 4 vCPUs (AMD EPYC).", "BoltzTraP2, band interpolation and search for valleys (12 atoms, 18 bands, 272 irreducible k-points): 8 s on 4 vCPUs (AMD EPYC).", "Together these used 7.7 vCPU-hours."]}}